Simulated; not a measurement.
{"formula": "RhAg2Zn3", "space_group": "Cmmm", "property": "orbital make-up of the electronic states", "method": {"name": "r²SCAN, with Löwdin's projections of the states", "program": "our DFT code", "known_error": "In our tests on 61 crystals, our DFT code and VASP agreed within 0.05 eV on a centre and 1 point on a share nine times in ten, but another choice of orbitals often changes a share by 10 to 60% of itself, and typically moves a centre by 0.1 eV, or by 0.3 for an early metal's d and 0.7 for a metal's p."}, "notes": ["Our DFT code projects the states on free atoms' orbitals, made orthogonal by Löwdin's method, and our own script averages over energy, so counts and shares are approximate.", "A shell's centre is the mean energy of the middle 80% of its filled states, over all its element's atoms, and its marks are the means around their 10% and 90% points. Its count includes its share of the bonds, so a formally empty shell has one too.", "In our tests against measurement (in arXiv:1505.05245 and arXiv:2007.11150), r²SCAN put the d states of Zn and Cd 1.6 to 3.2 eV too high.", "Energies are from the Fermi level, and states are counted down to −12 eV, or −17 for Zn 3d. A shell may have gaps between its marks, so its centre is a mean and needn't be a level. Weight in a distant band can pull a mark far out, and the centre too.", "Densities of states are of both spins, and are converged to about 5%, except beside narrow peaks and in dips. Those at the Fermi level are averaged over about 0.1 eV, so beside a steep edge they take in its tail."], "caution": "Some of these results are doubtful; see the notes after them.", "values": {"filled_shells": {"Rh 4d": {"electrons_per_atom": 8.8, "centre_eV": -2.39, "lower_mark_eV": -5.0, "upper_mark_eV": -1.1}, "Ag 4d": {"electrons_per_atom": 9.9, "centre_eV": -5.51, "lower_mark_eV": -7.0, "upper_mark_eV": -4.3}, "Zn 3d": {"electrons_per_atom": 10.0, "centre_eV": -7.66, "lower_mark_eV": -8.1, "upper_mark_eV": -6.8}}, "states_at_the_fermi_level_per_eV_per_atom": 0.27, "mean_states_per_eV_per_atom_in_ranges_from_the_fermi_level": {"−1.5 to 0 eV": 0.41, "−0.3 to 0 eV": 0.25, "0 to 0.3 eV": 0.33, "0 to 1.5 eV": 0.3}, "shares_at_the_fermi_level_percent": {"Rh 4d": 27, "Ag 4d": 5, "Zn 3d": 1, "the rest": 67}, "states_at_the_fermi_level_per_eV_per_atom_of_its_element": {"Rh 4d": 0.44, "Ag 4d": 0.04, "Zn 3d": 0.007}}, "structure": {"cell": {"a": 4.093, "b": 12.304, "c": 7.047}, "sites": [["Rh", "4i", 0, 0.3378, 0], ["Ag", "2a", 0, 0, 0], ["Ag", "2d", 0, 0, 0.5], ["Ag", "4j", 0, 0.3353, 0.5], ["Zn", "4l", 0, 0.5, 0.2389], ["Zn", "8n", 0, 0.1736, 0.2299]], "relaxed_in": "r²SCAN", "starting_structure": "a calculated one from the Alexandria database"}, "ground_state": {"method": "r²SCAN", "program": "our DFT code", "energy_above_hull_meV_per_atom": 67, "magnetic_order": "none"}, "notes_on_the_results": {"notes": ["Within 1.5 eV of the Fermi level the density of states, per eV and atom and averaged over about 0.1 eV, is highest (0.74) at −1.40 eV. Within 1.5 eV of the Fermi level it is lowest (0.24) at the upper end of that range.", "The rest of the states lies in shells that aren't named, such as most elements' outer s, or in no orbital, as between the atoms. At the Fermi level it is so large that the named shells are a poor description. Most metals' empty p shells aren't projected on, so their neighbours' counts and shares take in part of that weight."]}, "run_times": {"this_property": ["Our DFT code, r²SCAN single point with density of states (12 atoms, 405 k-points, 2,890-point k-mesh for the density of states): 36 s on 16 vCPUs (AMD EPYC)."]}}